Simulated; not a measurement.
{"formula": "NiIr3", "space_group": "Pmmm", "property": "magnetic ground state among collinear orders", "method": {"name": "r²SCAN", "program": "dft", "known_error": "On metals of V to Ni other than oxides and halides in our tests, it told rightly whether a magnet has a net moment or is an antiferromagnet in 82 of 96, made strong magnets' net moments 14% too large on average, and gave moments to 13 of 22 that have no magnetic order. Its competing phases and elements may have used one too. Put on one zero, their energies agreed within 0.13 meV per atom in nine of ten, but about one magnetic run in fifty ended in another state."}, "notes": ["The moments are spins alone, and a site's is that within a sphere whose radius is about 0.4 of its atom's shortest bond.", "A label such as Ir1 counts that element's sites, in the structure's order.", "The values with spin–orbit coupling rest on a further run, with no atom moved and the spins started along c. All the others leave it out.", "Plain r²SCAN's moments in the antiferromagnetic metals that we tested were about right where the measured ones are large, but 1 to 2 μB too high where those are about 2 μB or less. Plain r²SCAN also gives moments, small or large, to many metals that have no magnetic order."], "caution": "Some of these results are doubtful; see the notes after them.", "values": {"magnetic_order": "antiferromagnetic", "kind_of_order_is_decided_in_this_method": true, "net_moment_μB_per_formula_unit": 0.0, "site_moments_μB": {"Ni": [0.42, -0.42], "Ir1": [0.18, -0.18]}, "with_spin_orbit": {"sizes_of_spin_moments_μB": {"Ni": 0.27}}, "without_it_on_the_same_k_points": {"sizes_of_spin_moments_μB": {"Ni": 0.36}}, "list_of_orders": [{"order": "spins opposed in all of the Ni–Ni pairs at 2.70 Å and all at 3.74 Å (0.6 μB on Ni and no moment on Ir)", "energy_meV_per_magnetic_atom": -5.7}, {"order": "the ground state's order (spins opposed in all of the Ni–Ni pairs at 2.70 Å, all of the Ir1–Ir1 pairs at 2.70 Å and none of the Ni–Ni pairs at 3.74 Å)", "energy_meV_per_magnetic_atom": -3.4}, {"order": "parallel spins (0.3 μB on Ni and no moment on Ir)", "energy_meV_per_magnetic_atom": 0}]}, "structure": {"cell": {"a": 2.698, "b": 3.738, "c": 5.311}, "sites": [["Ni", "1a", 0, 0, 0], ["Ir", "1c", 0, 0, 0.5], ["Ir", "2t", 0.5, 0.5, 0.2435]], "relaxed_in": "r²SCAN", "starting_structure": "a calculated one from the Alexandria database"}, "ground_state": {"method": "r²SCAN", "program": "dft", "energy_above_hull_meV_per_atom": 25}, "notes_on_the_results": {"notes": ["By their coarse meshes of k-points, the list's energies can be several meV off.", "Another structure of this formula, one from the Materials Project in space group I4/mmm, lies 6 meV per atom below the crystal.", "Spins are opposed in all of the Ni–Ni pairs at 2.70 Å and in none at 3.74 Å. The spins form alternating (100) layers, 2.7 Å apart. DFT often gives a metal weak moments that the real one lacks, so this one's may not be real.", "This is the lowest state found from nine collinear starts. The list's distances and energies, per Ni, are from rougher runs with fewer k-points, on the structure relaxed from parallel spins. With the two compared states relaxed and with the full k-points, this state lies 4.3 meV per Ni below parallel spins. The order that is lowest in the list ends 0.6 meV per Ni above this one. The list leaves out further states, from +0.1 up."]}}